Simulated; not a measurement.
{"formula": "La2CoAgGa", "space_group": "P2_1/m", "property": "magnetic moments under pressure", "method": {"name": "r²SCAN, from cells of slightly less and more volume with the shape and atoms relaxed, at 0 K", "program": "dft", "known_error": "In our tests of r²SCAN on three strongly magnetic metals, the net moment's fall with pressure was within 12% of the measured one in two of them, but three times too small in YFe₂, and in 29 crystals whose d ln m/d ln V was 1 or more, another meta-GGA found no magnetic order in half, and typically differed by a factor of two in the rest."}, "notes": ["The remaining notes are on the crystal's structure and ground state.", "r²SCAN puts the magnetic metals Cr, Fe and Co too low in energy beside many of their compounds, so one that has been made can seem unstable, most of all where that element is among its competing phases.", "r²SCAN can give a metal moments that are too large, or that the real one lacks, and can choose the wrong order."], "caution": "Some of these results are doubtful; see the notes after them.", "structure": {"cell": {"a": 7.43, "b": 4.563, "c": 7.957, "beta": 114.93}, "sites": [["La", "2e", 0.1725, 0.25, 0.3671], ["La", "2e", 0.2723, 0.25, 0.9238], ["Co", "2e", 0.9425, 0.25, 0.9602], ["Ag", "2e", 0.6277, 0.25, 0.3402], ["Ga", "2e", 0.5963, 0.25, 0.7388]], "relaxed_in": "r²SCAN", "starting_structure": "a calculated one from the Alexandria database"}, "values": {"log_moment_slope_with_log_volume": 1.03, "hydrostatic_bulk_modulus_GPa": 34.1}, "ground_state": {"method": "r²SCAN", "program": "dft", "energy_above_hull_meV_per_atom": 89, "magnetic_order": "ferromagnetic"}, "notes_on_the_results": {"notes": ["With 2% less and more volume (steps of 0.02 in ln V), and the shape and atoms relaxed, in the same magnetic order, the pressure changes by +0.72 and −0.65 GPa, which is a bulk modulus of 34.1 GPa. Each 1% of volume changes a by 0.64%, b by −0.04% and c by 0.67%, and the angles too.", "The integral of the spin density's size, which is 0.43 μB per atom, changes by −2.07% when squeezed and by +2.04% when stretched, so d ln m/d ln V is 1.03. The net moment changes by −0.047 and +0.065 μB per formula unit.", "Its elastic constants give a hydrostatic bulk modulus of 30.9 GPa instead, so the modulus and any slopes are rough."]}, "run_times": {"this_property": ["r²SCAN relaxation in a fixed cell, 9 runs (10 atoms, 378 k-points, spin-polarised): from 99 s (3 steps) to 3.5 min (4 steps) on 16 vCPUs (Intel Xeon), summing to 21 min."]}}